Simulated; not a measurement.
{"formula": "Tb2B2C3", "space_group": "Cmmm", "property": "band gap", "method": {"name": "HSE06, without phonons or spin–orbit coupling", "program": "our DFT code", "known_error": "In our tests HSE06 closed several narrow gaps, of up to 0.3 eV, and an optical one of 0.75 eV. A zero can also be false where the real crystal has a lower symmetry."}, "notes": ["The remaining notes are on the crystal's structure and ground state.", "Tb is calculated as trivalent, with its 4f electrons held in the core, so their moment and levels are left out. Its PAW file is pslibrary's, regenerated with an added f projector that was set by agreement with VASP."], "values": {"band_gap_eV": 0.0}, "structure": {"cell": {"a": 3.389, "b": 13.239, "c": 3.694}, "sites": [["Tb", "4i", 0, 0.1368, 0], ["B", "4j", 0, 0.2834, 0.5], ["C", "2c", 0.5, 0, 0.5], ["C", "4j", 0, 0.3996, 0.5]], "relaxed_in": "r²SCAN", "starting_structure": "a calculated one from the Materials Project"}, "ground_state": {"method": "r²SCAN", "program": "our DFT code", "energy_above_hull_meV_per_atom": 120, "band_gap_eV": 0.0, "magnetic_order_without_4f_moments": "none"}, "run_times": {"this_property": ["Our DFT code, HSE06 single point with band energies (7 atoms, 200 k-points, bands at 9 k-points): 2.4 min on 16 vCPUs (AMD EPYC)."]}}